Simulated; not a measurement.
{"formula": "LaMgFeSnO6", "space_group": "Pc", "property": "piezoelectric response", "method": {"name": "r²SCAN+U (U = 2.5 eV on Fe), from the Berry phases and stresses of strained cells, the Born charges and the vibrations at Γ, at 0 K, with those charges from Berry phases, and with the electronic permittivity in HSE06, in its magnetic order", "program": "dft", "known_error": "In our tests of r²SCAN on three crystals like wurtzite, d₃₃ was 2 to 20% from the measured one, and a soft crystal's coefficients, or those whose electrons' and atoms' parts largely cancel, can be much further off; none of those tests was on a magnet."}, "notes": ["Perturbation theory here doesn't take r²SCAN with spin, so the electronic permittivity, on which k² and g rest in part, is HSE06's. In our tests HSE06's electronic permittivity was 5% below the measured one in MnO, and 7 to 25% below PBEsol+U's in four oxides.", "The coefficients are the independent ones of one domain, in Voigt's notation, with x along a and y in the plane of a and b. e is for a held strain, and d for a free crystal. Both change sign in the inverted crystal.", "The values leave out spin–orbit coupling.", "The remaining notes are on the crystal's structure and ground state.", "In our tests on oxides, the gap in r²SCAN with a U missed measured ones by 0.5 eV on average, and was about as often too wide as too narrow.", "r²SCAN+U can choose the wrong magnetic order, or give one to a crystal that really has none."], "structure": {"cell": {"a": 5.405, "b": 5.596, "c": 9.48, "beta": 124.35}, "sites": [["Mg", "2a", 0, 0.1913, 0], ["La", "2a", 0.4612, 0.2876, 0.501], ["Fe", "2a", 0.2233, 0.2485, 0.7524], ["Sn", "2a", 0.7206, 0.2502, 0.2487], ["O", "2a", 0.0637, 0.0188, 0.3159], ["O", "2a", 0.3434, 0.4438, 0.1882], ["O", "2a", 0.4347, 0.0279, 0.6902], ["O", "2a", 0.6148, 0.2788, 1.001], ["O", "2a", 0.8828, 0.1944, 0.5035], ["O", "2a", 0.9737, 0.442, 0.8148]], "relaxed_in": "r²SCAN+U (U = 2.5 eV on Fe)", "starting_structure": "a guess, made by putting other elements into a known structure and scaling its cell"}, "values": {"largest_longitudinal_e_C_per_m2": 0.79, "largest_longitudinal_d_pC_per_N": 4.2, "largest_shear_d_pC_per_N": 7.8, "size_of_hydrostatic_d_pC_per_N": 1.8, "largest_longitudinal_g_mV_m_per_N": 18.8, "largest_thickness_coupling_k2_percent": 0.8, "largest_shear_thickness_coupling_k2_percent": 1.9, "largest_clamped_film_e31f_C_per_m2": 0.75, "largest_harvesting_figure_GPa": 3.0, "e_C_per_m2": {"e11": 0.47, "e12": -0.32, "e13": -0.55, "e15": -0.11, "e24": -0.18, "e26": -0.26, "e31": -0.12, "e32": -0.05, "e33": -0.5, "e35": -0.3}, "d_pC_per_N": {"d11": 3.5, "d12": -1.4, "d13": -3.2, "d15": -1.6, "d24": -2.3, "d26": -3.5, "d31": 0.3, "d32": 0.7, "d33": -2.5, "d35": -3.7}, "elastic_constants_GPa": {"C11": 290, "C12": 129, "C13": 116, "C22": 302, "C23": 114, "C33": 256, "C44": 76.5, "C55": 84.6, "C66": 72.6, "C15": 1.6, "C25": 2.7, "C35": -6.5, "C46": 1.7}}, "ground_state": {"method": "r²SCAN+U", "program": "dft", "energy_above_hull_meV_per_atom": 133, "magnetic_order": "antiferromagnetic"}, "notes_on_the_results": {"notes": ["The longitudinal e is largest in size along (x, y, z) = (0.41, 0.00, 0.91), at −0.79 C/m². Of that, +0.02 comes from the electrons with the atoms held, and −0.81 from the atoms' shifts.", "A plate's most nearly longitudinal thickness vibration has a coupling k² of up to 0.8%, with the plate's normal along (x, y, z) = (0.40, 0.00, 0.92). Along it, the static permittivity with the cell held is 34.0, and the stiffness against stretching is 257 GPa. A shear thickness vibration's k² is up to 1.9%, with the normal along (x, y, z) = (0.86, 0.00, 0.52). Its motion is along (x, y, z) = (−0.48, 0.00, 0.88), with an e of 0.59 C/m² in size and a stiffness at zero field of 76.1 GPa. The static permittivity along that normal is 26.8.", "In a film that its substrate holds in the plane, the transverse coefficient e₃₁,f, which is the charge on its faces for a stretch in the plane, is up to 0.75 C/m² in size, with the film's normal along (x, y, z) = (1.00, 0.00, 0.06). With that normal, e₃₁,f is −0.75 C/m² for a stretch along (x, y, z) = (−0.06, 0.00, 1.00), against −0.52 for one across that. Of the −0.75, +0.09 comes from the electrons with the atoms held, and −0.84 from the atoms' shifts. The harvesting figure e₃₁,f²/ε is up to 3.0 GPa, with the normal along (x, y, z) = (1.00, 0.00, 0.03), where the film's relative permittivity is 21.4.", "In size, the largest longitudinal d is 4.2 pC/N, along (x, y, z) = (0.40, 0.00, 0.92). The largest voltage coefficient g of a plate with electrodes on its faces, which is d over the free crystal's permittivity, both along its normal, is 18.8 mV m/N, along (x, y, z) = (−1.00, 0.00, 0.08). The largest shear coefficient of any cut is 7.8 pC/N in size, with the field along (x, y, z) = (0.85, 0.00, 0.53), and the shear in a plane that contains the field. The hydrostatic coefficient, which is the polarisation that an equal pressure on all sides gives, is 1.8 pC/N in size.", "For comparison, the crystal was relaxed again and calculated wholly in PBEsol, with a U of 3.5 eV on Fe. Its volume there is 0.5% smaller. Its gap on the k-mesh is then 2.11 eV. That gives a largest longitudinal e of 0.86 C/m² and d of 3.8 pC/N. That relaxation, and any run in PBEsol with phonons or Berry phases, count in this record's times, but not in its values."]}, "run_times": {"this_property": ["r²SCAN+U finite-difference Γ-point phonons with their ground state (40 atoms, 32 k-points, spin-polarised): 24 min on 16 vCPUs (Intel Xeon).", "r²SCAN+U single point with Berry-phase polarisation, 70 runs (40 atoms, 48 k-points, spin-polarised): 34 s to 2.1 min each on 16 vCPUs, summing to 80 min.", "HSE06 single point (40 atoms, 12 k-points, spin-polarised): 1.7 min on 16 vCPUs (Intel Xeon).", "HSE06 DFPT permittivity and Born charges with their ground state (40 atoms, 12 k-points, further k-points of its own for the field's response, spin-polarised): 18 min on 32 vCPUs (Intel Xeon).", "PBEsol+U single point, 2 runs (40 atoms, spin-polarised): 15 s (3×3×3 k-mesh) and 32 s (100 k-points) on 16 vCPUs (Intel Xeon).", "PBEsol+U relaxation (40 atoms, 3×3×3 k-mesh, spin-polarised, 5 steps): 39 s on 16 vCPUs (Intel Xeon).", "PBEsol+U single point with band energies, 2 runs (40 atoms, 100 k-points, spin-polarised): 76 s (bands at 45 k-points) and 89 s (bands at 23 k-points) on 16 vCPUs (Intel Xeon).", "PBEsol+U DFPT Γ-point phonons, permittivity and Born charges with their ground state (40 atoms, 32 k-points, further k-points of its own for the field's response, spin-polarised): 7.1 min on 16 vCPUs (Intel Xeon).", "PBEsol+U DFPT Γ-point phonons with their ground state (40 atoms, 128 k-points, spin-polarised): 38 min on 16 vCPUs (Intel Xeon).", "PBEsol+U single point with Berry-phase polarisation, 9 runs (40 atoms, 48 k-points, spin-polarised): 21 to 57 s each on 16 vCPUs, summing to 5.7 min.", "Together these used 53 vCPU-hours."]}}